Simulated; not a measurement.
{"material": "amorphous Bi₅₇La₄₃ oxide", "family": "optical oxide films and glasses", "design": {"base": "Bi", "second": "La", "second_percent": 43, "third": null, "third_percent": 0, "fourth": null, "fourth_percent": 0}, "nominal_atomic_percent": {"Bi": 22.8, "La": 17.2, "O": 60.0}, "method": "One cell of this glass, which learned potentials quenched from the melt and DFT then relaxed. One cell's values scatter about the glass's. Springs kept the hot anions from pairing. So fast a quench leaves more disorder than a real glass has, and the composition may really crystallise or unmix. VASP then calculated the cells in r²SCAN+rVV10 at one k-point, without spin. A cell counts as relaxed if no force is over 0.15 eV/Å. A learned potential proposes how the ions follow a strain or a field, and directions in which it slides are pinned. That can leave one cell's modulus a fifth too high. The moduli are Voigt's averages, an upper bound. Neighbours are counted within 1.32 times the cation's usual distance to its three nearest anions, and their means are over the cations. The mean bond length averages each kind of bond's median. The formation energy is from the elements' crystals and molecules, whose runs had their own cutoff and k-meshes, with no correction. The electrons' responses are plain r²SCAN's. The spectrum is of independent electrons on a finer mesh, with the empty bands raised by HSE06's shift. Tauc's line is fitted where α is 30,000 to 200,000 per cm, and no gap is given where it ends well below the cells' lowest transitions. The index is at 633 nm, from ε∞ in a finite field, with that spectrum's dispersion.", "check_against_measurements": {"summary": "Against measurements on dense films and bulk glasses of oxides and oxynitrides, this method's mean error, and its root-mean-square error in a change, were: density 1% low and 5% (45 cases); Young's modulus 18% low and 21% (29 cases); index 1% high and 3% (34 cases); dielectric constant κ 3% low and 37% (76 cases); Tauc gap 13% low and 23% (31 cases, and 1 with no value). Over amorphous materials of all sorts, they were 1% high and 2% for 50 bond lengths, and 1% high and 13% for 53 coordination numbers. No formation energy or thermal conductivity was compared.", "properties": {"density": {"bar": "met", "least_change_taken_as_resolved": "12%"}, "Young's modulus": {"bar": "missed, with an error in a change of 21% (23% among films), against a bar of 11% and 64% for predicting no change", "least_change_taken_as_resolved": "26%"}, "refractive index": {"bar": "missed, with an error in a change of 4.1% among films, against a bar of 3.5% and 19% for predicting no change", "least_change_taken_as_resolved": "7%"}, "dielectric constant κ": {"bar": "missed, with an error in a change of 37% (45% among films), against a bar of 15% and 90% for predicting no change", "least_change_taken_as_resolved": "57%"}, "Tauc gap": {"bar": "missed, with an error in a change of 23%, against a bar of 9% and 39% for predicting no change", "least_change_taken_as_resolved": "26%"}, "mean bond length": {"bar": "missed, with an error in a change of 2.7% among films, against a bar of 2% and 22% for predicting no change", "least_change_taken_as_resolved": "4%"}, "mean coordination number": {"bar": "missed, with an error in a change of 13% (15% among films), against a bar of 10% and 69% for predicting no change", "least_change_taken_as_resolved": "17%"}}}, "atoms_in_the_cell": {"Bi": 23, "La": 17, "O": 60}, "density_g_per_cm3": 7.116, "youngs_modulus_gpa": 49.396, "mean_coordination": 5.425, "mean_bond_length_angstrom": 2.358, "formation_energy_ev_per_atom": -2.311, "bulk_modulus_gpa": 40.941, "shear_modulus_gpa": 19.014, "failures": [], "structure_from_the_learned_potential": {"cubic_cell_side_angstrom": 12.527, "positions_angstrom": {"Bi": [[5.036, 3.958, 11.88], [0.743, 0.762, 8.678], [4.496, 10.389, 4.866], [5.751, 6.901, 9.277], [10.65, 9.353, 3.492], [0.034, 9.397, 10.687], [11.195, 10.169, 7.484], [4.108, 3.811, 2.685], [7.267, 4.953, 5.058], [7.405, 7.019, 12.258], [4.862, 0.056, 8.145], [9.118, 3.965, 11.65], [10.517, 2.392, 5.253], [7.435, 7.868, 3.384], [0.891, 6.003, 3.473], [2.959, 3.582, 8.995], [10.347, 6.245, 5.856], [7.094, 0.581, 11.141], [4.107, 7.245, 2.195], [3.207, 9.281, 8.26], [5.904, 11.394, 1.699], [12.057, 0.26, 1.894], [2.827, 0.788, 3.015]], "La": [[8.634, 0.434, 8.124], [1.23, 9.005, 5.024], [2.208, 6.852, 11.717], [11.291, 7.258, 0.735], [10.742, 0.912, 11.35], [7.105, 3.739, 8.404], [3.979, 6.153, 5.951], [4.729, 9.718, 11.365], [7.839, 9.685, 8.527], [1.047, 6.456, 8.034], [9.207, 10.41, 12.357], [3.117, 0.717, 11.868], [1.87, 2.729, 5.76], [10.102, 6.848, 9.693], [0.728, 3.551, 11.87], [1.898, 10.005, 1.622], [10.993, 3.373, 8.515]], "O": [[7.82, 7.564, 9.874], [5.793, 4.778, 6.659], [1.057, 0.614, 10.755], [0.468, 5.671, 0.254], [8.651, 11.21, 10.036], [8.737, 6.369, 4.033], [9.005, 4.608, 9.626], [2.436, 4.68, 7.043], [11.319, 5.67, 7.839], [4.385, 11.997, 10.173], [9.581, 8.787, 1.585], [9.722, 6.023, 12.029], [1.968, 5.249, 10.012], [3.019, 2.927, 11.238], [11.622, 7.479, 3.253], [3.548, 7.215, 8.142], [12.122, 2.278, 6.511], [0.105, 7.418, 10.043], [2.642, 9.064, 10.321], [5.292, 7.213, 11.312], [11.53, 9.341, 5.633], [6.083, 6.704, 4.642], [1.122, 6.686, 5.448], [8.516, 5.465, 6.687], [2.694, 10.688, 3.919], [3.547, 8.519, 0.609], [11.177, 3.349, 10.857], [6.234, 1.612, 8.45], [5.338, 4.397, 9.829], [10.025, 8.57, 8.1], [3.442, 5.606, 1.07], [10.607, 8.758, 11.324], [1.065, 1.313, 3.888], [11.246, 11.577, 0.244], [9.188, 2.479, 6.927], [2.962, 5.077, 3.95], [0.674, 8.686, 0.027], [9.42, 11.118, 7.007], [2.663, 1.482, 7.516], [1.95, 7.766, 2.894], [5.503, 9.067, 9.153], [6.515, 6.907, 1.781], [2.894, 2.458, 1.581], [1.247, 8.848, 7.465], [5.657, 1.916, 12.093], [0.807, 2.873, 9.073], [11.993, 1.92, 0.597], [7.116, 4.972, 12.009], [1.52, 12.369, 1.29], [6.719, 10.16, 0.27], [10.998, 0.935, 9.004], [6.657, 11.503, 7.722], [3.758, 2.402, 4.279], [4.101, 11.381, 0.674], [8.458, 1.931, 10.194], [8.61, 0.255, 0.055], [10.914, 4.407, 4.983], [3.744, 8.607, 5.553], [5.391, 9.798, 3.04], [12.472, 10.195, 2.93]]}}, "structure_relaxed_by_dft": {"cubic_cell_side_angstrom": 12.378, "positions_angstrom": {"Bi": [[4.96, 3.893, 11.692], [0.602, 0.648, 8.128], [4.531, 10.408, 4.897], [5.597, 6.746, 9.168], [10.582, 9.357, 3.54], [0.087, 9.305, 10.68], [10.978, 9.973, 7.48], [4.14, 3.826, 2.666], [7.251, 5.185, 4.89], [7.4, 6.92, 12.174], [4.764, 0.046, 7.899], [8.887, 3.76, 11.502], [10.456, 2.456, 5.063], [7.491, 8.147, 3.263], [0.944, 5.985, 3.485], [2.894, 3.357, 8.915], [10.306, 6.322, 5.887], [7.047, 0.623, 10.905], [4.261, 7.225, 2.351], [3.127, 9.277, 8.274], [5.75, 11.422, 1.658], [11.843, 0.142, 1.838], [2.738, 0.861, 2.833]], "La": [[8.501, 0.365, 7.836], [1.286, 8.972, 5.105], [2.295, 6.782, 11.704], [11.136, 7.146, 0.798], [10.76, 0.741, 11.013], [7.039, 3.703, 8.123], [3.968, 6.183, 5.942], [4.773, 9.545, 11.258], [7.655, 9.457, 8.28], [1.071, 6.352, 8.083], [9.033, 10.232, 12.126], [2.648, 0.309, 11.41], [1.93, 2.836, 5.547], [9.968, 6.721, 9.657], [0.757, 3.546, 11.84], [2.006, 9.863, 1.718], [10.796, 3.3, 8.416]], "O": [[7.669, 7.534, 9.879], [5.73, 4.719, 6.442], [0.749, 12.308, 10.179], [0.504, 5.613, 0.485], [8.571, 10.979, 9.746], [8.773, 6.718, 4.133], [8.779, 4.577, 9.528], [2.451, 4.609, 7.058], [11.217, 5.556, 7.87], [4.289, 11.763, 9.9], [9.2, 8.571, 1.641], [9.454, 5.893, 12.026], [1.979, 5.032, 10.098], [2.921, 2.486, 11.083], [11.584, 7.52, 3.209], [3.453, 7.158, 8.199], [12.045, 2.325, 6.396], [0.132, 7.26, 10.087], [2.546, 9.073, 10.38], [4.964, 7.022, 11.13], [11.384, 9.205, 5.582], [6.045, 6.925, 4.711], [1.152, 6.643, 5.505], [8.439, 5.518, 6.642], [2.668, 10.752, 4.045], [3.653, 8.414, 0.704], [10.995, 3.359, 10.769], [6.178, 1.53, 8.345], [5.283, 4.273, 9.624], [9.82, 8.276, 7.894], [3.508, 5.564, 1.246], [10.436, 8.548, 11.276], [0.943, 1.393, 3.699], [11.107, 11.259, 0.184], [9.051, 2.48, 6.705], [2.962, 4.956, 4.058], [0.702, 8.576, 0.198], [9.236, 10.858, 6.743], [2.63, 1.499, 7.299], [2.071, 7.754, 3.054], [5.387, 8.954, 9.013], [6.547, 6.845, 1.901], [2.726, 2.69, 1.599], [1.121, 8.792, 7.528], [6.101, 2.146, 12.052], [0.733, 2.614, 9.022], [12.004, 1.71, 0.38], [6.91, 4.908, 11.932], [1.422, 12.104, 1.168], [6.648, 10.138, 0.302], [10.789, 0.816, 8.617], [6.527, 11.283, 7.424], [3.784, 2.251, 4.209], [3.985, 11.275, 0.562], [8.474, 1.885, 9.904], [8.642, 0.248, 12.264], [10.832, 4.483, 4.852], [3.726, 8.674, 5.723], [5.214, 9.786, 2.951], [12.377, 10.278, 3.001]]}}, "run_times": ["melt and quench on the learned potential PET-MAD-S 1.6 (with VASP's single points, to correct its pressure), 6 runs (100 atoms): 9,435 to 13,456 s each on 4 vCPUs (AMD EPYC).", "r²SCAN+rVV10 relaxation in VASP, 6 runs (100 atoms): 1,180 to 4,910 s each on 16 vCPUs (AMD EPYC, Intel Xeon).", "r²SCAN response to a field in VASP, 4 runs (100 atoms): 2,372 to 7,085 s each on 16 vCPUs (AMD EPYC, Intel Xeon).", "r²SCAN+rVV10 force constants in VASP, 4 runs (100 atoms): 1,186 to 1,578 s each on 16 vCPUs (AMD EPYC).", "r²SCAN+rVV10 elastic constants in VASP, 6 runs (100 atoms): 1,512 to 2,880 s each on 16 vCPUs (AMD EPYC, Intel Xeon).", "HSE06 levels in VASP, 4 runs (100 atoms): 351 to 520 s each on 16 vCPUs (AMD EPYC).", "r²SCAN optical spectrum in VASP, 4 runs (100 atoms): 898 to 2,196 s each on 16 vCPUs (AMD EPYC, Intel Xeon).", "a step, with no result: 7,970 s on 16 vCPUs (AMD EPYC)."]}